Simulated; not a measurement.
{"material": "amorphous La₀.₇Be₀.₃O₁.₃₅ on SiGe", "family": "amorphous insulators on silicon, germanium and other cubic channels", "design": {"channel": "SiGe", "host": "La", "guest": "Be", "share": 0.3, "nitrogen": 0}, "what": "one cell of amorphous La₀.₇Be₀.₃O₁.₃₅", "formula": "Be13La30O58", "method": "Quenched from the melt with the learned potential PET-MAD, which also gave the vibrations, and relaxed with its cell in r²SCAN (our DFT code). The gap with vibrations is from one snapshot, so its difference from the gap at rest is noisy. A gap is at Γ. It passes over one filled level for every 20 anions, and up to as many empty ones that are spread over fewer than ten atoms. The optical permittivity is from r²SCAN in VASP.", "check_against_measurements": {"summary": "This method failed its check, against internal photoemission from one group on 12 channels and photoemission from seven groups on silicon. Between channels, a change in the insulator's conduction edge over the channel's valence edge was 0.68 eV off (root mean square), where 0.5 was allowed and predicting no change gives 0.70. A change of insulator was 0.69 eV off for electrons, against 0.64, and 0.87 for holes, against 0.92. Without silica, both were about twice as far off as predicting no change. Against internal photoemission, the conduction edges of insulators other than silica lay 0.5 eV too low on silicon, on average, and 0.5 eV too high on germanium. Barriers for holes were 0.7 eV too high on average, and Al₂O₃'s and HfO₂'s on silicon 0.9 to 2.3 eV too high. Nine of the alloy channels weren't compared, SiGe among them. The channel's gap, which the barrier for electrons subtracts, is unchecked, as are the density, the permittivity and the bonds.", "properties": {}}, "caveats": ["By our own rule, a cell is partly crystallised if its cations' strongest Bragg peak is over half a perfect crystal's. Glassy ones have 0.15 to 0.4 of it, and some lie between.", "The hybrid's gaps of these glasses can miss those of real films by about 2 eV either way. Silica's is 9.9 eV against a measured 8.9 (Afanas'ev and Stesmans, 2000)."], "quench_ps": 15.0, "partly_crystallised": false, "density_g_cm3": 5.793, "optical_permittivity_zz": 4.066, "gap_ev": {"r2scan": 3.995, "hse06": 5.0, "dielectric_dependent_pbe0": 5.705, "dielectric_dependent_pbe0_with_vibrations": 5.643}, "cations": {"Be": {"anions_around": 3.538, "median_bond_angstrom": 1.622}, "La": {"anions_around": 7.033, "median_bond_angstrom": 2.504}}, "largest_force_left_ev_angstrom": 0.054, "structure_from_learned_potential": {"lattice_angstrom": [[11.424, 0.0, 0.0], [0.0, 11.424, 0.0], [0.0, 0.0, 11.424]], "sites_fractional": [["O", 0.303, 0.3853, 0.9508], ["Be", 0.6821, 0.093, 0.3639], ["La", 0.2878, 0.0364, 0.5277], ["Be", 0.8424, 0.3245, 0.6064], ["O", 0.3589, 0.0509, 0.3233], ["O", 0.5513, 0.7767, 0.6975], ["La", 0.1594, 0.6971, 0.3686], ["Be", 0.5146, 0.1876, 0.527], ["Be", 0.9191, 0.0846, 0.7182], ["La", 0.4498, 0.8794, 0.8416], ["O", 0.7605, 0.1834, 0.9861], ["O", 0.5365, 0.087, 0.8597], ["La", 0.0883, 0.272, 0.72], ["La", 0.2613, 0.4028, 0.4958], ["O", 0.6469, 0.5162, 0.1056], ["O", 0.8335, 0.9851, 0.6691], ["O", 0.1654, 0.0659, 0.9907], ["O", 0.4454, 0.9011, 0.5096], ["La", 0.5798, 0.5624, 0.3055], ["O", 0.9435, 0.0469, 0.8529], ["La", 0.3398, 0.1769, 0.9591], ["Be", 0.7039, 0.2968, 0.4103], ["O", 0.2025, 0.6149, 0.609], ["O", 0.4573, 0.6681, 0.9381], ["O", 0.9637, 0.8149, 0.358], ["La", 0.4433, 0.2342, 0.2741], ["O", 0.0588, 0.3088, 0.9438], ["La", 0.759, 0.3524, 0.1087], ["O", 0.9845, 0.617, 0.2407], ["La", 0.6476, 0.5841, 0.6928], ["O", 0.9906, 0.6147, 0.464], ["O", 0.3772, 0.516, 0.1551], ["La", 0.9865, 0.9121, 0.537], ["O", 0.9457, 0.3162, 0.2141], ["La", 0.403, 0.7075, 0.5663], ["O", 0.6862, 0.4292, 0.8749], ["O", 0.1181, 0.0461, 0.4091], ["La", 0.1912, 0.0194, 0.2062], ["O", 0.4177, 0.9546, 0.0404], ["La", 0.2458, 0.5602, 0.8143], ["O", 0.388, 0.2238, 0.4988], ["La", 0.9108, 0.4573, 0.3681], ["La", 0.9795, 0.6671, 0.0465], ["O", 0.3721, 0.652, 0.3586], ["La", 0.4905, 0.4459, 0.9769], ["O", 0.6997, 0.3813, 0.3081], ["Be", 0.919, 0.6838, 0.353], ["O", 0.2041, 0.4931, 0.3139], ["O", 0.4221, 0.4236, 0.3586], ["Be", 0.9985, 0.4213, 0.908], ["O", 0.5961, 0.6251, 0.5015], ["O", 0.0704, 0.3272, 0.5154], ["La", 0.3378, 0.7097, 0.0981], ["O", 0.8108, 0.4508, 0.6407], ["O", 0.1974, 0.8348, 0.5325], ["O", 0.6525, 0.8833, 0.9124], ["O", 0.5523, 0.1225, 0.6371], ["O", 0.06, 0.0709, 0.6622], ["O", 0.4438, 0.507, 0.7262], ["Be", 0.4622, 0.1357, 0.7472], ["O", 0.8187, 0.2931, 0.4776], ["O", 0.2431, 0.8298, 0.2304], ["O", 0.7987, 0.6388, 0.852], ["O", 0.2745, 0.78, 0.7543], ["O", 0.6257, 0.0395, 0.2537], ["La", 0.9688, 0.1725, 0.3752], ["La", 0.9535, 0.6044, 0.6579], ["La", 0.6509, 0.7061, 0.0213], ["La", 0.1413, 0.9441, 0.8278], ["O", 0.6104, 0.1968, 0.4244], ["Be", 0.7939, 0.5097, 0.8948], ["La", 0.9711, 0.1446, 0.0252], ["O", 0.8935, 0.4705, 0.9791], ["Be", 0.3989, 0.3778, 0.7309], ["O", 0.7845, 0.7342, 0.5927], ["Be", 0.176, 0.7564, 0.6476], ["O", 0.2667, 0.3668, 0.6983], ["O", 0.2669, 0.2262, 0.161], ["Be", 0.3428, 0.5202, 0.2927], ["La", 0.4773, 0.8863, 0.3085], ["O", 0.4689, 0.2796, 0.7871], ["La", 0.6083, 0.0463, 0.042], ["O", 0.5221, 0.2518, 0.0741], ["O", 0.0409, 0.7909, 0.6944], ["O", 0.6672, 0.8334, 0.4067], ["O", 0.7862, 0.6415, 0.3602], ["O", 0.8196, 0.8047, 0.0773], ["O", 0.9684, 0.0471, 0.2037], ["La", 0.8139, 0.8982, 0.2584], ["O", 0.8758, 0.2274, 0.6998], ["O", 0.0264, 0.826, 0.9389], ["O", 0.1746, 0.5999, 0.0159], ["La", 0.8469, 0.8619, 0.8442], ["La", 0.1813, 0.4094, 0.1182], ["Be", 0.7168, 0.7078, 0.4668], ["O", 0.5384, 0.7381, 0.1825], ["O", 0.802, 0.0507, 0.4069], ["La", 0.6816, 0.2321, 0.7994], ["O", 0.3341, 0.0669, 0.7578], ["O", 0.0476, 0.4795, 0.7968], ["La", 0.6522, 0.9228, 0.5858]]}, "structure_after_r2scan": {"lattice_angstrom": [[11.225, -0.3, 0.221], [-0.3, 11.298, -0.045], [0.221, -0.045, 11.792]], "sites_fractional": [["O", 0.295, 0.3744, 0.9536], ["Be", 0.6659, 0.0929, 0.3548], ["La", 0.2746, 0.0422, 0.5265], ["Be", 0.8818, 0.3261, 0.5922], ["O", 0.3484, 0.0514, 0.3197], ["O", 0.5567, 0.7863, 0.6879], ["La", 0.1644, 0.6955, 0.3657], ["Be", 0.5093, 0.1946, 0.524], ["Be", 0.9344, 0.0809, 0.7012], ["La", 0.4601, 0.8756, 0.8402], ["O", 0.7655, 0.1932, 0.9842], ["O", 0.563, 0.081, 0.8443], ["La", 0.0857, 0.271, 0.7563], ["La", 0.2513, 0.4082, 0.51], ["O", 0.6399, 0.5113, 0.1137], ["O", 0.8444, 0.9801, 0.656], ["O", 0.1598, 0.0674, 0.9819], ["O", 0.4412, 0.9193, 0.5069], ["La", 0.5838, 0.5682, 0.3067], ["O", 0.9512, 0.0559, 0.835], ["La", 0.3451, 0.163, 0.9634], ["Be", 0.7048, 0.3, 0.4083], ["O", 0.211, 0.6052, 0.6053], ["O", 0.4545, 0.6681, 0.9385], ["O", 0.962, 0.8278, 0.3435], ["La", 0.4344, 0.2411, 0.2757], ["O", 0.0297, 0.3153, 0.9608], ["La", 0.7685, 0.3609, 0.1069], ["O", 0.9917, 0.6197, 0.2461], ["La", 0.651, 0.5803, 0.6907], ["O", 0.9853, 0.6397, 0.4658], ["O", 0.369, 0.5057, 0.1626], ["La", 0.9826, 0.8801, 0.5331], ["O", 0.955, 0.3206, 0.221], ["La", 0.4162, 0.7207, 0.5584], ["O", 0.693, 0.4316, 0.8865], ["O", 0.107, 0.052, 0.4052], ["La", 0.1778, 0.0178, 0.2107], ["O", 0.4155, 0.963, 0.029], ["La", 0.2607, 0.5658, 0.8201], ["O", 0.3808, 0.2278, 0.4994], ["La", 0.9176, 0.4612, 0.3662], ["La", 0.9982, 0.6917, 0.0596], ["O", 0.3761, 0.6612, 0.3482], ["La", 0.4906, 0.4347, 0.9801], ["O", 0.7061, 0.3858, 0.3082], ["Be", 0.9211, 0.6927, 0.3507], ["O", 0.1931, 0.4857, 0.3275], ["O", 0.4137, 0.43, 0.3667], ["Be", 0.9968, 0.4371, 0.9225], ["O", 0.596, 0.6056, 0.5087], ["O", 0.0269, 0.3766, 0.5567], ["La", 0.3479, 0.7021, 0.1046], ["O", 0.8032, 0.4321, 0.6526], ["O", 0.2, 0.827, 0.5289], ["O", 0.6628, 0.8774, 0.9181], ["O", 0.5522, 0.1388, 0.6316], ["O", 0.0811, 0.0667, 0.6538], ["O", 0.4519, 0.4984, 0.7486], ["Be", 0.4733, 0.1344, 0.7508], ["O", 0.8208, 0.2929, 0.4712], ["O", 0.2338, 0.8265, 0.2174], ["O", 0.802, 0.6409, 0.8339], ["O", 0.2813, 0.7759, 0.7447], ["O", 0.6189, 0.0366, 0.2462], ["La", 0.9486, 0.1575, 0.3643], ["La", 0.9685, 0.5758, 0.6534], ["La", 0.6597, 0.6975, 0.0172], ["La", 0.1481, 0.9461, 0.8131], ["O", 0.6022, 0.1983, 0.4154], ["Be", 0.8014, 0.52, 0.8927], ["La", 0.963, 0.1226, 0.0191], ["O", 0.8952, 0.5028, 0.9856], ["Be", 0.3999, 0.3678, 0.7441], ["O", 0.7878, 0.7404, 0.5846], ["Be", 0.1809, 0.7476, 0.6441], ["O", 0.2692, 0.3583, 0.7022], ["O", 0.2554, 0.2222, 0.1682], ["Be", 0.3354, 0.5141, 0.297], ["La", 0.4631, 0.8874, 0.309], ["O", 0.4702, 0.2735, 0.8008], ["La", 0.6124, 0.047, 0.0375], ["O", 0.5196, 0.2467, 0.0787], ["O", 0.0451, 0.775, 0.6939], ["O", 0.6373, 0.816, 0.4181], ["O", 0.7833, 0.6534, 0.3581], ["O", 0.8219, 0.7912, 0.09], ["O", 0.9483, 0.0429, 0.2006], ["La", 0.7858, 0.8756, 0.2647], ["O", 0.892, 0.2187, 0.6856], ["O", 0.0172, 0.8392, 0.9313], ["O", 0.1829, 0.6016, 0.0164], ["La", 0.8487, 0.8536, 0.821], ["La", 0.1711, 0.4002, 0.1223], ["Be", 0.7114, 0.705, 0.474], ["O", 0.5586, 0.7553, 0.1782], ["O", 0.7738, 0.04, 0.4077], ["La", 0.7025, 0.2444, 0.7895], ["O", 0.344, 0.0566, 0.7702], ["O", 0.0549, 0.4792, 0.8091], ["La", 0.6539, 0.9454, 0.5754]]}, "run_times": ["r²SCAN and HSE06 on the channel's crystal in our DFT code (8 atoms): 40 s on 16 vCPUs (AMD EPYC).", "melt, quench and vibrations of the glass with PET-MAD, 6 runs (101 atoms): 2,463 to 2,629 s each on 4 vCPUs (AMD EPYC).", "r²SCAN relaxation of the glass in our DFT code, 6 runs (101 atoms): 337 to 591 s each on 16 vCPUs (AMD EPYC, Intel Xeon).", "levels of the glass in our DFT code, once with HSE06 and twice with dielectric-dependent PBE0, 6 runs (101 atoms): 236 to 787 s each on 16 vCPUs (AMD EPYC, Intel Xeon).", "melt and quench of the insulator on the channel with PET-MAD, 10 runs (219 atoms): 1,237 to 3,216 s each on 16 vCPUs (AMD EPYC).", "r²SCAN relaxation of the stack in our DFT code, 10 runs (219 atoms): 175 to 739 s each on 16 vCPUs (AMD EPYC, Intel Xeon)."]}